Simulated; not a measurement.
{"formula": "Ni2Ge", "space_group": "P6_3/mmc", "property": "surface energy and work function", "of": {"face": "(0 0 0 1)", "termination": "half a plane of Ni, with NiGe at 1.26 Å beneath it as cut"}, "method": {"name": "r²SCAN on a slab", "program": "dft", "known_error": "In our r²SCAN tests, work functions were 0.2 eV too low on average and up to 0.7 (37 faces of 16 crystals), and five elements' mean surface energies within 21% of measurement; compounds' are untested."}, "notes": ["The slab has no spin, so any moment that Ni would take up at the face is left out.", "The surface stress is rough: in our test on one face of a metal, it went from 0.8 to 1.9 N/m with the mesh and the thickness.", "The cut leaves half of one plane on each side, and a face that ends in a whole plane can have very different values.", "The cut breaks 36.5 Ni–Ge (2.52 to 2.62 Å) and 29.2 Ni–Ni (2.52 to 2.62 Å) bonds per nm², for the two new faces together.", "The slab is bare and stoichiometric. A learned potential (PET-OMat) chose its cut and starting positions, from which r²SCAN relaxed it, with its middle held. A reconstruction may have been missed, and no other thickness was tried.", "The remaining notes are on the crystal's structure and ground state.", "A real form can lie above another if it is made at high pressure or temperature. DFT can also misrank two forms, as r²SCAN puts rutile above anatase, and hcp Co above bcc."], "caution": "The crystal's structure or ground state is in some doubt; see the notes after the results.", "structure": {"cell": {"a": 3.979, "c": 5.034}, "sites": [["Ni", "2a", 0, 0, 0], ["Ni", "2c", "1/3", "2/3", 0.25], ["Ge", "2d", "1/3", "2/3", 0.75]], "relaxed_in": "r²SCAN", "starting_structure": "a calculated one from the Materials Project", "slab": {"atoms": 36, "thickness_A": 15.1, "surface_cell": {"a": 3.98, "b": 6.89, "gamma": 90.0}}}, "values": {"surface_energy_J_per_m2": 1.49, "work_function_eV": 4.44, "tensile_surface_stress_averaged_over_directions_N_per_m": 2.3, "outer_atoms_move_out_from_slab_middle_A": {"Ni": -0.32}}, "ground_state": {"method": "r²SCAN", "program": "dft", "energy_above_hull_meV_per_atom": 33, "magnetic_order": "none"}, "notes_on_the_results": {"notes": ["Another cut of this face gives 1.47 J/m², as the mean of its two sides.", "The remaining notes are on the crystal's structure and ground state.", "Another structure of this formula, one from the Materials Project in space group Pnma, lies 30 meV per atom below the crystal."]}, "run_times": {"this_property": ["The learned potential PET-OMat, first guess at the structure, which DFT may not use (6 atoms): 9 s on 4 vCPUs (AMD EPYC).", "The learned potential PET-OMat, screening and relaxations of candidate slabs, 3 runs (at most 112 atoms): from 41 s (1 face) to 5.2 min (13 faces) on 16 vCPUs (AMD EPYC), summing to 7.2 min.", "r²SCAN relaxation in a fixed cell, 2 runs (cell with vacuum): 40 s (18 atoms, 100 k-points, 6 steps) and 3.5 min (36 atoms, 48 k-points, 4 steps) on 4 vCPUs.", "r²SCAN relaxation in a fixed cell (36 atoms, 60 k-points, cell with vacuum, 5 steps): 5 s on one H100 GPU.", "r²SCAN relaxation in a fixed cell, 2 runs (cell with vacuum, 5 steps): 52 s (30 atoms, 80 k-points) and 86 s (60 atoms, 40 k-points) on 16 vCPUs (AMD EPYC).", "r²SCAN single point, 5 runs: from 18 s (12 atoms, 1,463 k-points) to 2.1 min (36 atoms, 88 k-points, cell with vacuum) on 16 vCPUs (AMD EPYC), summing to 5.8 min.", "r²SCAN single point, 5 runs: from 9 s (6 atoms, 2,548 k-points) to 43 s (18 atoms, 196 k-points, cell with vacuum) on 4 vCPUs (AMD EPYC), summing to 2.2 min.", "Together these used 4.5 vCPU-hours and 5 s of an H100.", "These runs were for 5 cuts of its faces together."]}}